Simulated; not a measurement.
{"material": "amorphous Hf₉₁Si₉ oxynitride with 22% N", "nominal_atomic_percent": {"Hf": 32.48, "N": 14.15, "O": 50.16, "Si": 3.21}, "how_its_cells_were_made": "The learned potential PET-MAD-S 1.6 cooled 6 melts of about 99 atoms (starting temperature 4300 to 4500 K) at 96 to 290 K/ps, with its pressure corrected to DFT's, to 45% of their starting temperature, and then to 300 K in a few ps. VASP, in r²SCAN+rVV10 without spin, then relaxed each glass's atoms and volume at 0 K. Springs kept the hot anions from pairing. So fast a quench leaves more disorder than a real glass has, and the composition may really crystallise or unmix.", "cell": "Number 2 of 6. One cell's values scatter about the glass's.", "atoms_in_the_cell": {"Hf": 33, "N": 14, "O": 51, "Si": 3}, "structure": {"method": "A learned potential's quench, last relaxed in r²SCAN+rVV10 by our DFT code.", "cubic_cell_side_angstrom": 10.773, "positions_angstrom": {"Hf": [[5.17, 6.72, 0.92], [0.22, 8.78, 8.4], [1.25, 3.93, 4.86], [3.98, 1.68, 3.79], [6.62, 10.67, 4.83], [2.33, 8.22, 0.25], [6.76, 2.92, 6.25], [1.48, 10.27, 3.39], [3.14, 2.31, 7.09], [2.75, 9.82, 6.5], [4.85, 8.19, 8.45], [9.21, 0.76, 9.72], [1.79, 7.07, 4.92], [7.43, 3.5, 9.97], [2.17, 0.1, 9.56], [9.73, 3.93, 7.17], [8.0, 6.31, 8.52], [4.51, 3.25, 0.63], [5.64, 0.78, 8.45], [4.51, 8.48, 3.5], [6.28, 6.77, 5.55], [7.15, 2.34, 2.43], [10.27, 2.44, 1.84], [1.98, 4.76, 1.78], [10.14, 0.75, 6.41], [5.05, 4.84, 7.83], [4.36, 5.04, 4.03], [7.64, 7.44, 2.83], [10.38, 6.1, 10.56], [4.97, 10.64, 0.79], [0.84, 3.11, 9.82], [1.97, 5.95, 7.93], [10.06, 9.06, 1.13]], "N": [[2.33, 5.49, 3.66], [7.64, 4.25, 7.88], [8.68, 10.75, 5.04], [5.8, 6.34, 2.9], [1.39, 5.46, 6.16], [6.34, 6.91, 7.57], [6.15, 8.79, 1.44], [5.7, 4.76, 5.69], [8.06, 6.47, 4.53], [3.11, 10.21, 0.49], [2.69, 9.0, 4.46], [5.87, 9.79, 9.64], [0.48, 9.61, 10.24], [5.13, 2.71, 7.48]], "O": [[4.87, 1.57, 10.21], [2.0, 1.98, 8.78], [9.28, 7.2, 1.22], [6.87, 7.31, 10.22], [9.5, 7.52, 9.18], [10.63, 7.14, 4.57], [8.57, 5.13, 10.2], [10.22, 0.34, 2.47], [1.06, 10.58, 7.57], [0.57, 10.74, 5.04], [9.95, 4.55, 5.12], [0.65, 2.59, 6.35], [4.88, 10.52, 3.58], [3.61, 7.78, 1.87], [0.27, 4.81, 8.81], [4.26, 6.96, 4.91], [6.48, 8.62, 4.39], [7.43, 1.56, 9.16], [3.67, 0.47, 7.99], [3.84, 5.23, 0.97], [3.26, 0.84, 5.56], [5.55, 4.4, 9.77], [4.66, 9.17, 6.73], [1.5, 8.02, 6.84], [8.97, 9.04, 2.92], [1.03, 8.86, 2.01], [9.43, 10.39, 8.05], [4.04, 3.51, 2.71], [3.05, 4.21, 8.09], [2.43, 1.08, 2.82], [9.35, 6.16, 6.9], [9.91, 2.44, 8.72], [6.51, 0.7, 6.61], [2.75, 9.08, 8.78], [4.03, 7.43, 10.18], [8.37, 9.79, 10.77], [7.52, 0.35, 2.77], [3.24, 3.29, 5.13], [5.18, 1.59, 1.88], [8.88, 2.87, 3.14], [1.17, 7.14, 9.44], [6.19, 2.09, 4.35], [3.85, 6.54, 7.71], [8.48, 2.14, 0.63], [0.91, 3.32, 2.94], [0.17, 1.45, 0.06], [10.77, 4.18, 0.7], [2.45, 3.22, 0.37], [8.77, 2.37, 6.32], [1.25, 6.44, 0.99], [6.51, 3.74, 1.13]], "Si": [[6.93, 8.91, 10.69], [9.54, 6.15, 5.23], [8.94, 10.59, 3.42]]}}, "density": {"method": "The volume that VASP's r²SCAN+rVV10 gave after the learned potential's quench.", "known_error": "It was 4% from the measured density (root mean square) in 45 oxide glasses and dense films.", "g_per_cm3": 9.28}, "thermal_conductivity": {"method": "Calculated by the harmonic theory of Allen and Feldman, in r²SCAN+rVV10 without spin, by our plane-wave PAW DFT code. That relaxed the cell's atoms again at its volume, to 0.003 eV/Å, and found its force constants by perturbation theory, at 500 eV and Γ. They were interpolated to 4×4×4 wavevectors, with the long-ranged forces of the Born charges. A mode's diffusivity sums its couplings to the others by the heat flux, and we gave that sum's delta function a Gaussian's standard deviation of 1.1 meV, which is four spacings of the lower half of the modes. The modes have Bose–Einstein statistics, and the structure is frozen at every temperature. Anharmonicity, the long free paths of sound waves, any electrons' heat and a film's interfaces are left out.", "known_error": "It usually reads low, and it failed its check on films. For about 55 bulk oxide glasses at room temperature, it gave a median 0.8 of the measured value, and 0.65 to 1.1 for eight in ten. About a quarter of those were measured as diffusivities, which we multiplied by our own heat capacities. For 19 oxide and nitride films the median was 0.8 too, but that range was 0.5 to 1.6, and it predicted the changes between one laboratory's films no better than assuming none. In–Zn and In–Ga–Zn oxides read 0.45 to 0.75, and no oxide of Hf or Zr could be checked. Other temperatures are nearly unchecked, and the cold values can be much lower still, as Si₃N₄'s was at 100 K.", "at_300_k_w_per_m_k": 0.793, "along_x_y_and_z_at_300_k_w_per_m_k": [0.811, 0.771, 0.797], "by_temperature_w_per_m_k": {"100 K": 0.387, "150 K": 0.532, "200 K": 0.646, "250 K": 0.731, "300 K": 0.793, "400 K": 0.872, "500 K": 0.916, "600 K": 0.943}}, "dielectric_response": {"method": "Perturbation theory in r²SCAN+rVV10 by our DFT code, on a shifted 2×2×2 mesh, with the ions' part from the harmonic modes at Γ. One soft mode can dominate that part in a cell.", "known_error": "These weren't themselves checked against measurements. In 356 oxide cells both constants were a median 2% above those of a method in VASP, whose static constant erred by about 25% against measured oxides. That one was 1.6 to 1.8 times too high for five of nine films with much La or Zr, and only 0.4 to 0.6 of the four highest measured constants, those of Nb₂O₅, SrTa₂O₆, LaLuO₃ and a bismuth borate.", "electronic_dielectric_constant": 4.88, "static_dielectric_constant": 22.8, "mean_born_charges_e": {"Hf": 4.92, "N": -3.07, "O": -2.54, "Si": 3.42}}, "notes_on_the_results": {"remarks": ["1 of the 6 melts showed Bragg peaks at first, and ended amorphous only when cooled again, faster."]}, "run_times": ["r²SCAN+rVV10 relaxation, perturbation theory with a field and Allen–Feldman sums in our DFT code (101 atoms): 864 s on 16 vCPUs (AMD EPYC)."]}